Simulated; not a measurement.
{"series": "Wet etching of Si(OH)₂F–OSi(OH)₃, with 6 further water molecules", "what_changes": "the etchant", "about": "These values are gathered from the members' own records, and the series may have further members that aren't given here. A pair of members is compared in the methods that have both. The methods disagree on it if two put it in opposite orders, each by more than any stated margin, and it's otherwise too close to tell if one is within that margin. Signs are counted likewise. A percentage is null where the mean size is within the margin. Agreement between methods doesn't show that they're right.", "quantities": [{"quantity": "the free-energy barrier at 25 °C, in kJ/mol, as the largest rise from the separate reactants, their complex or an intermediate", "methods_and_checks": ["Each cluster is a free molecule, whose name gives the bond that breaks after a dash, or as atoms 1 and 2 of its SMILES, and one step's rate isn't a film's etch rate. The functionals' values are def2-TZVPD single points by PySCF 2.15.1, in SMD water unless another continuum is named, on B3LYP-D4's structures, which a learned potential proposed, and with B3LYP-D4's vibrations. Any CCSD(T) is Psi4 1.11's DLPNO, with MP2's correction to the basis limit and ωB97M-V's solvation. The separate reactants are the cluster alone, and the etchant with its waters, each at 1 mol/L but for water, which is pure. Every method's barrier is along the path whose top is the lowest found by ωB97M-V, though it may start from a minimum beside that path, and every method's highest free energy is on that same path, which needn't be the lowest by the other methods. These calculations missed their check against measurements. ωB97M-V's barriers are 13 kJ/mol (17%) off on average for molecules in water, and order 49 of 53 clearly different pairs rightly, but its differences are about as far off as the measured ones are large. Against films' etch rates it's 27 kJ/mol (30%) off for Si, Ge and their compounds, and 44 (54%) too low for metals' oxides. It orders only 24 of 35 clear pairs of films rightly, and wrongly makes nitride faster than silica in dilute HF, and Ge slower than Si in H₂O₂.", {"for": ["H₃O⁺ (hydrolysis)"], "about": "H₃O⁺ has to stay beside the bond, and one of its own few waters attacks, so its barrier is probably higher than in a bath. "}, {"for": ["H₃O⁺ (hydrolysis)"], "about": "Water's own path also runs in such a bath, so a barrier above water's doesn't mean that this etchant slows the step."}], "members": [{"member": "water", "note": "Associative.", "ωB97M-V": 42.1, "PBE0-D3(BJ)": 52.8, "r²SCAN-D4": 47.4, "LC-ωPBE-D3(BJ)": 42.7, "ωB97M-V in C-PCM": 48.8}, {"member": "H₃O⁺ (hydrolysis)", "note": "Associative.", "PBE0-D3(BJ)": 61.0, "r²SCAN-D4": 54.1, "LC-ωPBE-D3(BJ)": 68.9, "ωB97M-V in C-PCM": 75.5}, {"member": "HF", "note": "Associative.", "ωB97M-V": 30.9, "PBE0-D3(BJ)": 35.2, "r²SCAN-D4": 29.2, "LC-ωPBE-D3(BJ)": 41.3, "ωB97M-V in C-PCM": 40.9}, {"member": "F⁻", "note": "Associative.", "ωB97M-V": 60.2, "PBE0-D3(BJ)": 64.6, "r²SCAN-D4": 57.7, "LC-ωPBE-D3(BJ)": 70.7, "ωB97M-V in C-PCM": 59.3}, {"member": "HF₂⁻", "note": "Associative.", "ωB97M-V": 34.7, "PBE0-D3(BJ)": 50.4, "r²SCAN-D4": 43.1, "LC-ωPBE-D3(BJ)": 43.7, "ωB97M-V in C-PCM": 35.9}, {"member": "H₃PO₄", "note": "Associative.", "ωB97M-V": 57.4, "PBE0-D3(BJ)": 59.6, "r²SCAN-D4": 55.4, "ωB97M-V in C-PCM": 69.0}]}, {"quantity": "the path's highest free energy above the separate reactants at 25 °C, in kJ/mol", "methods_and_checks": ["Each cluster is a free molecule, whose name gives the bond that breaks after a dash, or as atoms 1 and 2 of its SMILES, and one step's rate isn't a film's etch rate. The functionals' values are def2-TZVPD single points by PySCF 2.15.1, in SMD water unless another continuum is named, on B3LYP-D4's structures, which a learned potential proposed, and with B3LYP-D4's vibrations. Any CCSD(T) is Psi4 1.11's DLPNO, with MP2's correction to the basis limit and ωB97M-V's solvation. The separate reactants are the cluster alone, and the etchant with its waters, each at 1 mol/L but for water, which is pure. Every method's barrier is along the path whose top is the lowest found by ωB97M-V, though it may start from a minimum beside that path, and every method's highest free energy is on that same path, which needn't be the lowest by the other methods. These calculations missed their check against measurements. ωB97M-V's barriers are 13 kJ/mol (17%) off on average for molecules in water, and order 49 of 53 clearly different pairs rightly, but its differences are about as far off as the measured ones are large. Against films' etch rates it's 27 kJ/mol (30%) off for Si, Ge and their compounds, and 44 (54%) too low for metals' oxides. It orders only 24 of 35 clear pairs of films rightly, and wrongly makes nitride faster than silica in dilute HF, and Ge slower than Si in H₂O₂.", {"for": ["H₃O⁺ (hydrolysis)"], "about": "H₃O⁺ has to stay beside the bond, and one of its own few waters attacks, so its barrier is probably higher than in a bath. "}, {"for": ["H₃O⁺ (hydrolysis)"], "about": "Water's own path also runs in such a bath, so a barrier above water's doesn't mean that this etchant slows the step."}], "members": [{"member": "water", "ωB97M-V": 41.5, "PBE0-D3(BJ)": 39.1, "r²SCAN-D4": 33.2, "LC-ωPBE-D3(BJ)": 40.8, "ωB97M-V in C-PCM": 45.3}, {"member": "H₃O⁺ (hydrolysis)", "PBE0-D3(BJ)": 61.0, "r²SCAN-D4": 54.1, "LC-ωPBE-D3(BJ)": 68.9, "ωB97M-V in C-PCM": 75.5}, {"member": "HF", "ωB97M-V": 30.9, "PBE0-D3(BJ)": 35.0, "r²SCAN-D4": 26.8, "LC-ωPBE-D3(BJ)": 41.3, "ωB97M-V in C-PCM": 40.9}, {"member": "F⁻", "ωB97M-V": 58.5, "PBE0-D3(BJ)": 53.1, "r²SCAN-D4": 44.7, "LC-ωPBE-D3(BJ)": 70.7, "ωB97M-V in C-PCM": 43.7}, {"member": "HF₂⁻", "ωB97M-V": 32.3, "PBE0-D3(BJ)": 29.9, "r²SCAN-D4": 20.5, "LC-ωPBE-D3(BJ)": 33.5, "ωB97M-V in C-PCM": 34.8}, {"member": "H₃PO₄", "ωB97M-V": 57.4, "PBE0-D3(BJ)": 53.0, "r²SCAN-D4": 48.0, "ωB97M-V in C-PCM": 69.0}]}, {"quantity": "the free energy of the whole reaction with the neutral reagent, between separate molecules with no explicit water at 25 °C, in kJ/mol", "methods_and_checks": ["Each cluster is a free molecule, whose name gives the bond that breaks after a dash, or as atoms 1 and 2 of its SMILES, and one step's rate isn't a film's etch rate. The functionals' values are def2-TZVPD single points by PySCF 2.15.1, in SMD water unless another continuum is named, on B3LYP-D4's structures, which a learned potential proposed, and with B3LYP-D4's vibrations. Any CCSD(T) is Psi4 1.11's DLPNO, with MP2's correction to the basis limit and ωB97M-V's solvation. The separate reactants are the cluster alone, and the etchant with its waters, each at 1 mol/L but for water, which is pure.", "Against eight measured equilibria, ωB97M-V's net reactions are 28 kJ/mol (109%) too favourable for the four in which HF replaces a borate's OH, and 6 (47%) off on average for the rest.", {"for": ["HF"], "about": "Against the NBS tables (Wagman et al., J. Phys. Chem. Ref. Data 11, Suppl. 2, 1982), ωB97M-V in SMD hydrates a lone HF 14 kJ/mol (43%) too weakly, and a water 4 kJ/mol (16%) too strongly, which by itself makes the side with HF too high."}], "members": [{"member": "water", "ωB97M-V": 1.9, "PBE0-D3(BJ)": 2.2, "r²SCAN-D4": 1.5, "LC-ωPBE-D3(BJ)": 3.6, "CCSD(T)": 3.9, "ωB97M-V in C-PCM": 2.9}, {"member": "HF", "ωB97M-V": -26.9, "PBE0-D3(BJ)": -25.4, "r²SCAN-D4": -29.9, "LC-ωPBE-D3(BJ)": -23.7, "CCSD(T)": -26.3, "ωB97M-V in C-PCM": -23.3}, {"member": "H₃PO₄", "ωB97M-V": 15.3, "PBE0-D3(BJ)": 15.3, "r²SCAN-D4": 15.9, "LC-ωPBE-D3(BJ)": 15.0, "CCSD(T)": 15.6, "ωB97M-V in C-PCM": 17.3}], "agreement": {"margin": 4.0, "all methods": {"on_each_member's_sign": {"agree": 2, "disagree": 0, "too_close_to_tell": 1}, "on_each_pair's_order": {"agree": 3, "disagree": 0}}, "PBE0-D3(BJ) against ωB97M-V": {"on_each_member's_sign": {"agree": 2, "disagree": 0, "too_close_to_tell": 1}, "on_each_pair's_order": {"agree": 3, "disagree": 0}, "mean_difference": 0.6, "mean_absolute_difference_as_percent_of_the_mean_size": 4.1, "mean_absolute_difference_in_changes_between_members_as_percent_of_their_mean_size": 3.6}, "r²SCAN-D4 against ωB97M-V": {"on_each_member's_sign": {"agree": 2, "disagree": 0, "too_close_to_tell": 1}, "on_each_pair's_order": {"agree": 3, "disagree": 0}, "mean_difference": -0.933, "mean_absolute_difference_as_percent_of_the_mean_size": 9.1, "mean_absolute_difference_in_changes_between_members_as_percent_of_their_mean_size": 8.5}, "LC-ωPBE-D3(BJ) against ωB97M-V": {"on_each_member's_sign": {"agree": 2, "disagree": 0, "too_close_to_tell": 1}, "on_each_pair's_order": {"agree": 3, "disagree": 0}, "mean_difference": 1.53, "mean_absolute_difference_as_percent_of_the_mean_size": 11.8, "mean_absolute_difference_in_changes_between_members_as_percent_of_their_mean_size": 8.3}, "CCSD(T) against ωB97M-V": {"on_each_member's_sign": {"agree": 2, "disagree": 0, "too_close_to_tell": 1}, "on_each_pair's_order": {"agree": 3, "disagree": 0}, "mean_difference": 0.967, "mean_absolute_difference_as_percent_of_the_mean_size": 6.6, "mean_absolute_difference_in_changes_between_members_as_percent_of_their_mean_size": 4.0}, "ωB97M-V in C-PCM against ωB97M-V": {"on_each_member's_sign": {"agree": 2, "disagree": 0, "too_close_to_tell": 1}, "on_each_pair's_order": {"agree": 3, "disagree": 0}, "mean_difference": 2.2, "mean_absolute_difference_as_percent_of_the_mean_size": 15.0, "mean_absolute_difference_in_changes_between_members_as_percent_of_their_mean_size": 6.2}}}]}